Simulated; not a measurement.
{"formula": "Ni5Te2O12", "space_group": "C2", "property": "band gap", "method": {"name": "HSE06, without phonons or spin–orbit coupling, but for the values that name the coupling", "program": "dft", "known_error": "In our tests on 44 magnetic insulators of 3d metals, HSE06 missed the measured gap, mostly an edge of absorption, by 0.7 eV on average, and was usually too wide."}, "notes": ["Whether the gap is direct is judged in the zone of the magnetic cell, which is twice as large as the crystal's primitive cell and folds its bands.", "That is with the moments along c, and is only an estimate, since a magnet's band edges may be other states in the two methods.", "The remaining notes are on the crystal's structure and ground state.", "r²SCAN+U can choose the wrong magnetic order, or give one to a crystal that really has none."], "structure": {"cell": {"a": 5.032, "b": 8.91, "c": 9.823, "beta": 103.4}, "sites": [["Ni", "2a", 0, 0, 0], ["Ni", "2a", 0, 0.3408, 0], ["Ni", "2b", 0, 0.8658, 0.5], ["Ni", "4c", 0.2362, 0.669, 0.7435], ["Te", "2a", 0, 0.6707, 0], ["Te", "2b", 0, 0.1948, 0.5], ["O", "4c", 0.0889, 0.0331, 0.3903], ["O", "4c", 0.1115, 0.5202, 0.8839], ["O", "4c", 0.1139, 0.8219, 0.8863], ["O", "4c", 0.1232, 0.1702, 0.8893], ["O", "4c", 0.1248, 0.7236, 0.3916], ["O", "4c", 0.1476, 0.3345, 0.383]], "relaxed_in": "r²SCAN+U (U = 2.4 eV on Ni)", "starting_structure": "a calculated one from the Alexandria database"}, "values": {"band_gap_eV": 1.75, "gap_type": "indirect", "least_direct_gap_eV": 1.79, "band_gap_with_spin_orbit_eV": 1.75, "sizes_of_the_largest_moments_within_atomic_spheres_μB": {"Ni": 1.72, "O": 0.13}}, "ground_state": {"method": "r²SCAN+U", "program": "dft", "energy_above_hull_meV_per_atom": 112, "band_gap_eV": 0.74, "band_gap_with_spin_orbit_eV": 0.74, "magnetic_order": "antiferromagnetic"}, "notes_on_the_results": {"notes": ["Spin–orbit coupling doesn't change the gap in r²SCAN+U on this structure, and so is taken not to change HSE06's."]}, "run_times": {"this_property": ["HSE06 single point with band energies (38 atoms, 20 k-points, bands at 9 k-points, spin-polarised): 5.4 min on 32 vCPUs (AMD EPYC)."]}}